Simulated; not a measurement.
{"formula": "SrYbAl3O7", "space_group": "Cmm2", "property": "Bader charges", "method": {"name": "r²SCAN, with Bader's analysis of the density", "program": "our DFT code", "known_error": "In our tests on over 100 crystals, our DFT code's and VASP's mean charges of an element differed by 0.01 e in the median, and by about 0.3 e at most, in perchlorates, where our DFT code's match a calculation with all the electrons."}, "notes": ["Sites are numbered by element in the order of the structure's list, and are given only where an element's atoms differ by 0.05 e or more.", "A Bader charge is not an oxidation state: in a salt it's usually smaller, and in an alloy it also counts how the atoms share the space.", "Our own script averages the atoms' charges, and gives any maximum of the density on a bond between two like atoms of a non-metal or metalloid to those atoms.", "The values leave out spin–orbit coupling.", "The remaining notes are on the crystal's structure and ground state.", "r²SCAN binds trivalent Yb too weakly, by about 0.6 eV for each Yb atom beyond its usual error, and divalent YbCl₂ by 0.4, in our tests against measurement. It also puts Yb's filled 4f levels too high, which narrows the gap of a compound of divalent Yb or closes it.", "Beside the open 4f shell of trivalent Ce, Eu or Yb, the gap in r²SCAN usually opens at the 4f levels, and was 4 to 8 times too narrow in our tests on five oxides.", "With spin–orbit coupling a gap in r²SCAN is usually too narrow, so it needn't be nearer the real one than the gap without.", "r²SCAN can choose the wrong magnetic order, or give one to a crystal that really has none."], "caution": "The crystal's structure or ground state is in some doubt; see the notes after the results.", "values": {"mean_charges_e": {"Sr": 1.65, "Yb": 2.21, "Al": 2.55, "O": -1.65}, "charges_of_unlike_sites_e": {"O1": -1.7, "O2": -1.66, "O3": -1.58, "O4": -1.57, "O5": -1.69, "O6": -1.66}, "mean_basin_volumes_Å3": {"Sr": 16.9, "Yb": 13.0, "Al": 3.5, "O": 16.2}}, "structure": {"cell": {"a": 10.825, "b": 11.128, "c": 5.103}, "sites": [["Sr", "4e", 0, 0.1612, 0], ["Yb", "4d", 0.3418, 0, 0.031], ["Al", "4c", 0.25, 0.25, 0.4964], ["Al", "4d", 0.1518, 0, 0.4699], ["Al", "4e", 0, 0.3609, 0.55], ["O", "2a", 0, 0, 0.3622], ["O", "2b", 0, 0.5, 0.7153], ["O", "4d", 0.167, 0, 0.8062], ["O", "4e", 0, 0.3766, 0.2093], ["O", "8f", 0.1249, 0.2873, 0.6926], ["O", "8f", 0.2225, 0.1213, 0.3003]], "relaxed_in": "r²SCAN", "starting_structure": "a guess, made by putting other elements into another crystal's structure, and relaxing or resizing it with learned potentials"}, "ground_state": {"method": "r²SCAN", "program": "our DFT code", "energy_above_hull_meV_per_atom": 39, "magnetic_order": "ferromagnetic", "kind_of_order_is_decided_in_this_method": false}, "notes_on_the_results": {"notes": ["The remaining notes are on the crystal's structure and ground state.", "The magnetic order is undecided, since the lowest states are too close to rank with confidence."]}, "run_times": {"this_property": ["Our DFT code, r²SCAN single point with Bader charges (24 atoms, 128 k-points, spin-polarised): 77 s on 16 vCPUs (Intel Xeon)."]}}